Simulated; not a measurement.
{"formula": "TiAl3", "space_group": "I4/mmm", "property": "dilute substitutional solute", "of": {"solute": "Zn"}, "method": {"name": "r²SCAN supercell, relaxed in a fixed cell and corrected for its strain", "program": "dft", "known_error": "In pure non-magnetic metals, plain r²SCAN missed 22 measured heats of solution by 0.13 eV on average and up to 0.5, 32 changes of volume by 0.6 Å³ and up to 3.8, with transition metals' the worst, and 18 bindings with a vacancy by 0.07 eV and up to 0.2, and all three heats at saturation were 0.3 to 0.7 eV too high; no compound was checked."}, "notes": ["One atom of Zn took the place of one of Al or Ti in a supercell of 80 atoms that repeats every 8.6 Å, and the atoms were relaxed in the fixed cell. Each of seven unlike sites was calculated.", "An element's sites are numbered in the order in which the structure lists them."], "values": {"replaces": "Al", "site": ["Al", "4c", 0, 0.5, 0], "heat_of_solution_from_its_element_eV": -0.22, "chemical_potential_of_the_replaced_atom_for_that_heat_from_its_element_eV": -0.34, "heat_of_solution_at_saturation_eV": 0.06, "change_of_volume_Å3_per_solute_atom": -1.7}, "structure": {"cell": {"a": 3.853, "c": 33.607}, "sites": [["Ti", "4e", 0, 0, 0.0583], ["Ti", "4e", 0, 0, 0.3135], ["Al", "4c", 0, 0.5, 0], ["Al", "4d", 0, 0.5, 0.25], ["Al", "4e", 0, 0, 0.1873], ["Al", "4e", 0, 0, 0.4377], ["Al", "8g", 0, 0.5, 0.1236]], "relaxed_in": "r²SCAN", "starting_structure": "a calculated one from the Materials Cloud three-dimensional crystals database, as copied in the data set Massive Atomic Diversity"}, "ground_state": {"method": "r²SCAN", "program": "dft", "energy_above_hull_meV_per_atom": 0, "magnetic_order": "none"}, "notes_on_the_results": {"notes": ["Its heat of solution on Al1 is −0.22 eV, counted from hcp Zn (space group P6_3/mmc), so dissolving it gives off heat. That is for the growth of the host that favours the solute most, with a chemical potential, counted from the element at 0 K, of −0.34 eV for Al, in equilibrium with solid TiAl₂ from the Materials Project. The heat would be −0.03 eV on Al4, 0.07 eV on Al5, 0.14 eV on Al2, 0.16 eV on Al3, 0.79 eV on Ti2 and 0.82 eV on Ti1, in the growth that favours each. So those differences needn't be site preferences. The Zn prefers the site of Al1 to that of Ti2 by 2.05 eV where the host is grown poorest in Al, and the site of Al1 to that of Ti2 by 0.68 eV where it is poorest in Ti. At saturation the heat on Al1 is 0.06 eV, with chemical potentials, counted from the elements at 0 K, of 0.00 eV for Zn and −0.06 eV for Al, in equilibrium with solid TiZnAl₂ from the Materials Project. The higher the heat at saturation, the less dissolves.", "With the Zn on Al1, relaxing moves the nearest atoms: 8 Al by 0.03 Å inwards; 4 Ti by 0.02 Å outwards. The Zn stays on the site, and as nearest neighbours has 8 Al at 2.69 to 2.83 Å and 4 Ti at 2.76 Å. By the cell's stress and the host's bulk modulus, each atom of Zn would shrink the crystal by 1.7 Å³, or 11% of a mean atom's volume. This state has no moments, and no run started with one on the solute.", "On Al4 the Zn would change the volume by −0.8 Å³, and has 4 Ti at 2.74 Å and 8 Al at 2.79 to 2.84 Å. On Al5 it would change the volume by −1.1 Å³, and has 8 Al at 2.69 to 2.86 Å and 4 Ti at 2.88 to 2.94 Å. On Al2 it would change the volume by −1.1 Å³, and has 8 Al at 2.70 to 2.82 Å and 4 Ti at 2.89 Å. On Al3 it would change the volume by −0.2 Å³, and has 4 Ti at 2.74 Å and 8 Al at 2.85 Å. On Ti2 it would change the volume by +1.4 Å³, and has 12 Al at 2.73 to 2.90 Å.", "No site between the atoms was calculated. Each cell was relaxed again after the Zn had been pushed 0.3 Å off its place, so that no symmetry could hold it. That gained no more than 0.02 eV. A lower form may still have been missed. Zero-point motion and the entropy of vibrations are left out."]}, "run_times": {"this_property": ["Choice of a supercell: 3 s on 16 vCPUs (AMD EPYC).", "r²SCAN single point, 17 runs: from 40 s (16 atoms, 700 k-points) to 5.5 min (80 atoms, 140 k-points) on 16 vCPUs (AMD EPYC), summing to 42 min.", "r²SCAN relaxation in a fixed cell, 21 runs (80 atoms, 18 k-points): from 43 s (4 steps) to 1.7 min (5 steps) on 16 vCPUs (AMD EPYC), summing to 24 min.", "Together these used 18 vCPU-hours.", "Its runs, timed or not, include those on the perfect crystal, but not any shared ones behind its elements' energies and its competing phases."]}}